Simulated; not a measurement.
{"formula": "CuGaBrCl3", "space_group": "P1", "property": "electric field gradients and quadrupole couplings", "method": {"name": "r²SCAN+rVV10", "program": "dft", "known_error": "In our tests on 74 crystals, 83 quadrupole couplings of various elements lay typically 10% from the measured ones, and within 25% four times in five, though small ones can be far off."}, "notes": ["The gradients are for atoms at rest. Vzz is the tensor's principal value of largest size. A coupling is the size of eQVzz/h, for the isotope's tabulated quadrupole moment Q (Stone, IAEA, INDC(NDS)-0833, 2021). A site's number counts its element's sites in the structure's order.", "The remaining notes are on the crystal's structure and ground state.", "r²SCAN binds monovalent Cu in halides too weakly against divalent Cu and the metal, by 0.3 to 0.5 eV for each Cu atom in our tests against measurement. So it makes the real CuCl, CuBr and CuI unstable, and halides with less Cu too stable.", "r²SCAN+rVV10 puts Cu's and Ag's filled d levels too high, so such a compound's gap is typically 1 to 2 eV too narrow, and can close."], "caution": "Some of these results are doubtful; see the notes after them.", "values": {"sites": {"Cu": {"Vzz_1e21_V_per_m2": -0.86, "asymmetry": 0.85, "Vzz_axis": "at 38° to its shortest bond (to Cl)", "isotope": "63Cu", "quadrupole_coupling_size_MHz": 4.59, "highest_NQR_line_MHz": 2.55}, "Ga": {"Vzz_1e21_V_per_m2": -0.21, "asymmetry": 0.87, "isotope": "69Ga", "quadrupole_coupling_size_MHz": 0.87, "highest_NQR_line_MHz": 0.487}, "Br": {"Vzz_1e21_V_per_m2": 36.1, "asymmetry": 0.64, "isotope": "79Br", "quadrupole_coupling_size_MHz": 269, "highest_NQR_line_MHz": 144}, "Cl1": {"Vzz_1e21_V_per_m2": 16.0, "asymmetry": 0.64, "isotope": "35Cl", "quadrupole_coupling_size_MHz": 31.5, "highest_NQR_line_MHz": 16.8}, "Cl2": {"Vzz_1e21_V_per_m2": 16.3, "asymmetry": 0.62, "isotope": "35Cl", "quadrupole_coupling_size_MHz": 32.1, "highest_NQR_line_MHz": 17.1}, "Cl3": {"Vzz_1e21_V_per_m2": 16.0, "asymmetry": 0.63, "isotope": "35Cl", "quadrupole_coupling_size_MHz": 31.7, "highest_NQR_line_MHz": 16.8}}}, "structure": {"cell": {"a": 5.367, "b": 5.351, "c": 6.341, "alpha": 65.41, "beta": 66.13, "gamma": 90.4}, "sites": [["Cu", "1a", 0, 0, 0], ["Ga", "1a", 0.7646, 0.2513, 0.4912], ["Br", "1a", 0.3955, 0.8615, 0.7453], ["Cl", "1a", 0.1255, 0.1408, 0.2469], ["Cl", "1a", 0.6435, 0.6071, 0.2458], ["Cl", "1a", 0.8793, 0.3727, 0.7369]], "relaxed_in": "r²SCAN+rVV10", "starting_structure": "a calculated one from the Open Quantum Materials Database"}, "ground_state": {"method": "r²SCAN+rVV10", "program": "dft", "energy_above_hull_meV_per_atom": 2, "magnetic_order": "none"}, "notes_on_the_results": {"notes": ["By Löwdin's projections, Cu's d orbitals hold 9.89 electrons, and dxy + dx²−y² − (dxz + dyz)/2 − dz² is −0.01, with z along the axis of Vzz. These counts move charge from anions to cations, so they compare only between sites with like neighbours, and to about 0.03 electron. A positive imbalance makes Vzz more positive, but uneven p orbitals, which aren't counted, often outweigh it.", "Where the asymmetry is near 1, Vzz's sign and axis say little."]}, "run_times": {"this_property": ["r²SCAN+rVV10 single point with electric field gradients (6 atoms, 294 k-points): 12 s on 16 vCPUs (Intel Xeon).", "r²SCAN+rVV10 single point (6 atoms, 294 k-points): 20 s on 16 vCPUs (Intel Xeon).", "Together these used 8.5 vCPU-minutes."]}}